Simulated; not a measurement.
{"formula": "Zr2As3Se", "space_group": "P4mm", "property": "relaxed structure and formation energy", "method": {"name": "r²SCAN", "program": "dft", "known_error": "On compounds other than oxides and halides in our tests, it missed measured formation enthalpies by 0.06 eV per atom and volumes by 1.6% on average. Its competing phases and elements may have used any of our builds. Put on one zero, their energies agreed within 0.13 meV per atom in nine of ten, but about one magnetic run in fifty ended in another state."}, "notes": ["A learned potential took the relaxation's first steps, and DFT finished it. No distortion of lower symmetry was looked for, except any that an order of spins or orbitals brings, so the crystal may be unstable against one.", "The hull is built from a list of measured and predicted phases of these elements, in the same method. Most of those were relaxed by a learned potential and then loosely by DFT, which in a few left the potential's cell as it was.", "In our tests the cohesive energies of 22 transition metals missed by 0.4 eV per atom on average, and a compound carries its elements' errors in proportion.", "The states at the Fermi level are averaged over about 0.1 eV.", "A label such as Zr1 counts that element's sites, in the structure's order.", "Our list of phases has no other structure of this formula, so none was compared.", "The relaxed crystal is itself among the listed phases, one from the Materials Project."], "values": {"formation_energy_eV_per_atom": -1.081, "energy_above_hull_meV_per_atom": 37, "cohesive_energy_eV_per_atom": 4.83, "band_gap_eV": 0.0, "states_at_fermi_level_per_eV_per_atom": 0.2, "unenhanced_sommerfeld_coefficient_mJ_per_K2_per_mol_of_atoms": 0.48, "density_g_per_cm3": 6.9, "volume_Å3_per_atom": 19.51, "magnetic_order": "none", "dimensions_of_bonding": 3, "is_polar": true, "nearest_neighbours_Å": {"As–As": 2.69, "Zr–As": 2.84, "Zr–Se": 2.84}, "neighbours": {"Zr1": "4 Se at 2.84 Å and 5 As (4 at 2.86 and 1 at 2.89 Å)", "Zr2": "8 As (4 at 2.84 and 4 at 2.88 Å) and 1 Se at 2.88 Å", "As1": "5 Zr (4 at 2.84 and 1 at 2.89 Å)", "As2": "4 As at 2.69 Å and 4 Zr (2 at 2.86 and 2 at 2.88 Å)", "Se": "5 Zr (4 at 2.84 and 1 at 2.88 Å)"}, "shortest_distances_of_other_pairs_Å": {"Zr–Zr": 3.8}, "lowest_mixture_of_other_formulas": [{"formula": "ZrAs2", "space_group": "Pnma", "share_of_atoms": 0.5, "formation_energy_eV_per_atom": -0.959, "structure_is_from": "the Materials Project"}, {"formula": "ZrAsSe", "space_group": "Immm", "share_of_atoms": 0.5, "formation_energy_eV_per_atom": -1.278, "structure_is_from": "Alexandria"}], "energy_above_that_mixture_meV_per_atom": 37}, "structure": {"cell": {"a": 3.804, "c": 8.093}, "sites": [["Zr", "1a", 0, 0, 0], ["Zr", "1b", 0.5, 0.5, 0.4695], ["As", "1a", 0, 0, 0.3575], ["As", "2c", 0.5, 0, 0.7363], ["Se", "1b", 0.5, 0.5, 0.1137]], "relaxed_in": "r²SCAN", "before_relaxation": {"source": "a calculated one from the Materials Project", "space_group": "P4mm", "cell": {"a": 3.83, "c": 8.143}, "sites": [["Zr", "1a", 0, 0, 0], ["Zr", "1b", 0.5, 0.5, 0.4717], ["As", "1a", 0, 0, 0.3594], ["As", "2c", 0.5, 0, 0.7367], ["Se", "1b", 0.5, 0.5, 0.1148]]}}, "notes_on_the_results": {"notes": ["Through its 5 As and 4 Se, Zr1 shares faces with 4 Zr, edges with 8 Zr, and corners with 4 Zr. Through its 8 As and 1 Se, Zr2 shares faces with 4 Zr, edges with 8 Zr, and corners with 4 Zr.", "The formation energy is relative to ω-Zr (lower in r²SCAN than its usual form), black As (not its usual form) and trigonal Se.", "No lower state came from starting with parallel spins."]}, "run_times": {"relaxation_and_ground_state": ["The learned potential PET-MAD, first guess at the structure, which DFT may not use (6 atoms): 11 s on 4 vCPUs (AMD EPYC).", "r²SCAN single point, 5 runs (6 atoms): from 5 s (294 k-points, light settings) to 12 s (294 k-points, spin-polarised, light settings) on 4 vCPUs, summing to 42 s.", "r²SCAN relaxation (6 atoms, 294 k-points, 4 steps): 9 s on 4 vCPUs (AMD EPYC).", "r²SCAN single point with band energies (6 atoms, 384 k-points, bands at 175 k-points): 14 s on 4 vCPUs (AMD EPYC).", "Together these used 5.1 vCPU-minutes."]}}